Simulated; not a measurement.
{"capacitor": "A film of polar (Pca2₁) Hf₀.₅Zr₀.₅O₂ (111), 6 cation planes thick, at the polar bulk's lattice, between Ru(0001) electrodes, with Sr in place of all the outermost cations and 1 O removed for each outermost cation at the top face", "model": "It's a periodic stack at 0 K, which starts as one domain with abrupt, coherent interfaces, though the search may move their outermost anions. One slab of the electrode joins the film's top to the next image's bottom, which shorts the capacitor. The cell's area is 45.3 Å², each plane has 4 of the film's cations, and the electrodes are strained onto it. The alloy is one ordered arrangement, with the same composition in every layer, so its gap can differ from a random alloy's. Unless a change is named, the film starts stoichiometric, with each face ending in a whole plane of O, one for each outermost cation. Its polar axis is at about 55° to its normal. Polarisation is counted from the cubic fluorite's, with every O kept between its two planes of cations.", "method": "Plane-wave PAW DFT in VASP 6.6.1 at 520 eV, with 4 irreducible k-points, Gaussian smearing of 0.15 eV and no spin. For each face the learned potential PET-MAD proposed structures, from a basin-hopping search of the registry and the outermost atoms' places, at one orientation of the electrode. Where it found several low ones, they were ranked by three DFT steps each, in a film of 4 cation planes whose middle was held as in the bulk. The whole stack's atoms and its third cell vector were then relaxed in r²SCAN+rVV10, with PET-MAD proposing the steps. Every other method is a single point on that structure. A barrier is the distance from the Fermi level to the film's band edge, extrapolated to its outermost cations along the straight line of the electrostatic potential at its middle's atoms, whose slope is the field. In a polar (001) fluorite that line is fitted with a tail from each face, which falls to 31% a plane, so its field is the one that the middle would have without the faces' distortions. r²SCAN+rVV10's edges are those of a crystal that repeats the film's middle, on a Γ-centred mesh and without spin–orbit coupling. Each other method's edges are those, moved by its difference from r²SCAN+rVV10 in the bulk. r²SCAN+rVV10, PBEsol, LDA and RPBE, whose gaps are too small, are each self-consistent in the whole stack, as is TASK, whose gap is wider. The values with HSE06's edges keep r²SCAN+rVV10's potential and Fermi level in the stack. The polarisation is the Berry phase of the crystal that repeats the middle, and the displacement field adds the electrons' response to the film's field, by PBEsol's optical permittivity. A layer's offset is null where it lacks a fifth or more of the bulk's anions. A contact is a pair within 1.2 times the sum of its covalent radii, and isn't a bond where anions lie between two metals.", "known_errors": "These ideal interfaces miss our marks against measured ones, which are rough, oxidised and full of defects. Our 52 barriers with HSE06's edges are a mean of 0.6 eV (28%) off, counting three that we couldn't calculate as wholly wrong, and their changes between electrodes 0.47 eV (94%), with 71% of signs right. In GaN the Fermi level always came out too near the valence band, by up to 1.2 eV. In our own tests, HSE06 in the whole stack differed from its edges alone by a mean of 0.15 eV, and by up to 0.7 (25%). An electrode twice as thick moved two stacks' barriers by up to 0.07 eV (3%), and Quantum ESPRESSO matched VASP's PBEsol barriers to a mean of 0.01 eV (under 1%). The barriers' changes on switching also miss our mark. Eight are a mean of 0.7 eV (130%) from measured ones, which is worse than guessing no change. SrRuO₃'s screening length on BaTiO₃ is 2.1 and 3.4 times two measured ones. An electrode twice as thick moved two stacks' changes by 0.05 eV (14 and 10%). These energies have no measured values to be checked against. Faces of nearly the same energy can have very different barriers, and the search can miss a lower one. Between HfO₂, Hf₀.₅Zr₀.₅O₂ and ZrO₂ on one electrode, beyond the usual shift between those films, 30% of the barriers differed by over 0.25 eV (14% of their mean), and the worst by 2.5 eV, which can reverse the change on switching. So such a difference may come from the face that was found, and not from the film or electrode.", "doubts": ["Some of these results are doubtful; see the notes after them."], "the_film's_bulk": {"lattice": "stress-free", "atoms_in_its_cell": 12, "that_cell's_r²SCAN+rVV10_edges_A": [5.245, 5.035, 5.057], "angles_deg": [90.0, 90.0, 90.0], "gaps_eV": {"r²SCAN+rVV10": 4.59, "PBEsol": 4.03, "LDA": 3.97, "RPBE": 4.14, "TASK": 5.33, "HSE06": 5.75}, "the_polar_phase's_r²SCAN+rVV10_polarisation_across_the_film_uC_per_cm2": 31.9, "its_PBEsol_optical_permittivity": 5.31}, "the_electrodes": {"crystal": "hcp Ru", "face": "Ru(0001)", "r²SCAN+rVV10_bulk_a_b_c_A": [2.699, 2.699, 4.255], "principal_strains_to_fit_the_film_percent": [2.6, -0.1], "atomic_planes": 6, "atoms_in_its_first_plane": {"Ru": 7}}, "what_the_change_does": {"about": "These are against the same capacitor with no change. The changed face was searched afresh, so they include any change in its reconstruction or registry, which can outweigh a small change's own effect.", "without_the_change": "It stays polar, with 109% of the bulk's polarisation across its middle.", "polarised_upwards": {"outcome": "It stays polar, with 102% of the bulk's polarisation across its middle."}, "polarised_downwards": {"outcome": "Some of its layers became distorted. Its middle is no longer one crystal: its layers differ, or its cells side by side do, as in domains. So no barrier or polarisation is given."}}, "polarised_upwards": {"outcome": "It stays polar, with 102% of the bulk's polarisation across its middle.", "between_the_outermost_cation_planes_A": 14.86, "r²SCAN+rVV10_in_the_middle": {"upward_polarisation_of_its_structure_at_no_field_uC_per_cm2": 32.4, "upward_displacement_field_uC_per_cm2": 35.7, "strain_across_the_film_percent": 1.1}, "r²SCAN+rVV10_cation_planes_from_the_bottom": {"height_A": [0.0, 2.96, 5.92, 8.87, 11.87, 14.86], "cations'_offset_above_their_layer's_anions_A": [0.16, 0.19, 0.18, 0.18, 0.12, null], "that_offset_in_the_bulk_A": [0.17, 0.17, 0.17, 0.17, 0.17, 0.17], "states_at_the_Fermi_level_per_eV_and_cation": [0.094, 0.0055, 0.00026, 0.0001, 0.0024, 0.051], "nearest_phase_of_each_layer": ["polar upwards", "polar upwards", "polar upwards", "polar upwards", "polar upwards, but distorted", null], "cations'_mean_Bader_charge_e": [2.57, 2.67, 2.67, 2.67, 2.63, 1.49]}, "r²SCAN+rVV10_interfaces": {"bottom": {"outermost_cations_to_the_electrode's_first_plane_A": 2.9, "that_plane's_buckling_A": 0.15, "outermost_non-metals'_heights_beyond_those_cations_A": {"O": [0.73, 0.8, 0.84, 0.98]}, "contacts_from_the_film_to_the_electrode": [{"pair": "O–Ru", "per_nm2": 11.0, "shortest_and_mean_A": [1.98, 2.19]}, {"pair": "Zr–Ru", "per_nm2": 17.7, "shortest_and_mean_A": [2.97, 3.45]}, {"pair": "Hf–Ru", "per_nm2": 15.5, "shortest_and_mean_A": [3.0, 3.43]}], "Bader_charge_of_the_electrode's_nearer_half_e_per_nm2": 1.39, "outermost_non-metals'_mean_Bader_charges_e": {"O": -1.24}, "search": "Of 192 structures relaxed on PET-MAD, no other was distinct and low enough to try in DFT."}, "top": {"outermost_cations_to_the_electrode's_first_plane_A": 3.13, "that_plane's_buckling_A": 0.14, "contacts_from_the_film_to_the_electrode": [{"pair": "O–Ru", "per_nm2": 2.2, "shortest_and_mean_A": [2.02, 2.02]}, {"pair": "Sr–Ru", "per_nm2": 30.9, "shortest_and_mean_A": [3.04, 3.63]}], "the_film_is_reconstructed_here": "Its outermost cations lie up to 2.0 Å from the bulk's sites, and its atoms under the outermost cations lie up to 2.0 Å from the bulk's sites.", "Bader_charge_of_the_electrode's_nearer_half_e_per_nm2": -1.9, "search": "PET-MAD relaxed 192 structures, and DFT tried 4. In J/m² over the chosen one they had 0.12, 0.25, 0.04, 0.00 in r²SCAN+rVV10, roughly, and -0.10, -0.03, -0.02, 0.00 on PET-MAD."}}, "r²SCAN+rVV10_structure": {"formula": "O44Hf10Zr10Sr4Ru42", "cell_A": [[-3.486, 6.227, 0.0], [-7.27, 0.0, 0.0], [2.445, 1.255, 31.295]], "only_these_atoms_are_printed": "those from 0.7 Å inside the outermost cations' planes to 3.7 Å outside", "atoms_x_y_z_A": "Ru -5.82 2.95 -2.96; Ru -7.86 4.70 -2.95; Ru -3.81 1.15 -2.92; Ru -6.33 0.37 -2.91; Ru -1.19 2.00 -2.88; Ru -3.28 3.83 -2.84; Ru -5.33 5.58 -2.81; O -7.83 4.46 -0.98; O -1.09 1.63 -0.84; O -5.65 1.08 -0.80; O -3.30 4.19 -0.73; O -5.47 5.35 -0.43; Hf -3.54 6.20 -0.11; Zr -5.20 3.19 -0.06; Zr -7.35 6.21 -0.03; Hf -8.96 3.24 0.19; O -3.53 2.01 0.52; Sr -8.53 3.48 14.53; Sr -6.71 0.08 14.85; Sr -5.17 3.20 14.99; Sr -2.81 0.59 15.08; O -7.16 2.16 15.87; Ru -7.10 2.14 17.89; Ru -5.01 0.32 17.98; Ru -6.48 4.86 17.99; Ru -9.18 3.95 18.00; Ru -3.93 5.64 18.01; Ru -4.40 3.04 18.02; Ru -2.48 1.26 18.03"}}, "polarised_downwards": {"outcome": "Some of its layers became distorted. Its middle is no longer one crystal: its layers differ, or its cells side by side do, as in domains. So no barrier or polarisation is given.", "between_the_outermost_cation_planes_A": 14.98, "r²SCAN+rVV10_cation_planes_from_the_bottom": {"height_A": [0.0, 2.93, 5.89, 8.85, 11.86, 14.98], "cations'_offset_above_their_layer's_anions_A": [-0.18, -0.14, -0.15, -0.12, -0.22, null], "that_offset_in_the_bulk_A": [-0.17, -0.17, -0.17, -0.17, -0.17, -0.17], "states_at_the_Fermi_level_per_eV_and_cation": [0.12, 0.0057, 0.00031, 7.6e-05, 0.0016, 0.035], "nearest_phase_of_each_layer": ["polar downwards, but distorted", "polar downwards", "polar downwards", "polar downwards", "distorted", null], "cations'_mean_Bader_charge_e": [2.53, 2.67, 2.67, 2.67, 2.64, 1.5]}, "r²SCAN+rVV10_interfaces": {"bottom": {"outermost_cations_to_the_electrode's_first_plane_A": 2.84, "that_plane's_buckling_A": 0.16, "outermost_non-metals'_heights_beyond_those_cations_A": {"O": [-0.2, 0.68, 0.79, 0.82]}, "contacts_from_the_film_to_the_electrode": [{"pair": "O–Ru", "per_nm2": 6.6, "shortest_and_mean_A": [2.04, 2.08]}, {"pair": "Zr–Ru", "per_nm2": 17.7, "shortest_and_mean_A": [2.99, 3.43]}, {"pair": "Hf–Ru", "per_nm2": 13.3, "shortest_and_mean_A": [3.02, 3.33]}], "Bader_charge_of_the_electrode's_nearer_half_e_per_nm2": -0.53, "outermost_non-metals'_mean_Bader_charges_e": {"O": -1.27}, "search": "PET-MAD relaxed 192 structures, and DFT tried 4. In J/m² over the chosen one they had 0.00, 0.05, 0.06, 0.30 in r²SCAN+rVV10, roughly, and 0.00, 0.02, 0.09, 0.31 on PET-MAD."}, "top": {"outermost_cations_to_the_electrode's_first_plane_A": 3.08, "that_plane's_buckling_A": 0.13, "contacts_from_the_film_to_the_electrode": [{"pair": "O–Ru", "per_nm2": 8.8, "shortest_and_mean_A": [2.05, 2.14]}, {"pair": "Sr–Ru", "per_nm2": 30.9, "shortest_and_mean_A": [3.03, 3.58]}], "the_film_is_reconstructed_here": "Its atoms under the outermost cations lie up to 1.8 Å from the bulk's sites.", "Bader_charge_of_the_electrode's_nearer_half_e_per_nm2": -0.01, "search": "PET-MAD relaxed 192 structures, and DFT tried 4. In J/m² over the chosen one they had 0.00, 0.03, 0.23, 0.43 in r²SCAN+rVV10, roughly, and 0.00, 0.07, 0.11, 0.26 on PET-MAD."}}, "r²SCAN+rVV10_structure": {"formula": "Sr4O44Hf10Zr10Ru42", "cell_A": [[-3.486, 6.227, 0.0], [-7.27, 0.0, 0.0], [3.569, -1.591, 31.322]], "only_these_atoms_are_printed": "those from 0.7 Å inside the outermost cations' planes to 3.7 Å outside", "atoms_x_y_z_A": "Ru -8.17 2.13 -2.91; Ru -6.09 0.36 -2.88; Ru -2.89 3.86 -2.86; Ru -5.50 2.97 -2.84; Ru -3.44 1.26 -2.84; Ru -7.62 4.81 -2.81; Ru -4.82 5.77 -2.74; O -5.72 2.78 -0.82; O -7.80 4.54 -0.79; O -4.23 6.03 -0.68; Hf -5.88 4.80 -0.09; Zr -9.70 4.87 -0.06; Zr -7.52 1.89 0.00; Hf -4.04 1.91 0.15; O -2.14 2.66 0.20; O -5.73 0.67 0.55; Sr -5.52 2.78 14.90; Sr -3.79 5.96 14.92; Sr -7.59 5.99 14.93; Sr -1.87 2.74 15.14; O -7.25 3.90 15.92; O -6.03 0.86 16.53; Ru -7.10 3.86 17.96; Ru -5.03 1.98 18.05; Ru -2.91 0.31 18.05; Ru -7.63 1.12 18.06; Ru -4.47 4.69 18.07; Ru -9.16 5.66 18.08; Ru -2.52 2.93 18.09"}}, "notes_on_the_results": {"doubts": ["With the film polarised upwards, the potential in the film's middle strays 0.13 eV (rms) from a straight line, so its field and barriers are rough.", "With the film polarised downwards, it didn't keep its starting state throughout. Some of its layers became distorted. Its middle is no longer one crystal: its layers differ, or its cells side by side do, as in domains. So no barrier or polarisation is given."]}, "run_times": ["r²SCAN+rVV10 relaxation of the film's bulk crystal in VASP (12 atoms): 830 s on 32 vCPUs (AMD EPYC).", "r²SCAN+rVV10, PBEsol, LDA, RPBE, TASK band edges of the film's bulk crystal in VASP (12 atoms): 117 s on 32 vCPUs (AMD EPYC).", "HSE06 band edges of the film's bulk crystal in VASP (12 atoms): 3,415 s on 32 vCPUs (AMD EPYC).", "r²SCAN+rVV10 Berry phases and PBEsol optical permittivity of the film's bulk crystal in VASP (12 atoms): 938 s on 32 vCPUs (AMD EPYC).", "r²SCAN+rVV10 relaxation of an electrode's bulk crystal in VASP (2 atoms): 217 s on 16 vCPUs (AMD EPYC).", "search for an interface's structure with the learned potential PET-MAD, 4 runs (74 to 78 atoms): 236 to 447 s each on 32 vCPUs (AMD EPYC, Intel Xeon).", "first relaxation of a capacitor with the learned potential PET-MAD, 15 runs (86 to 114 atoms): 15 to 27 s each on 8 vCPUs (AMD EPYC, Intel Xeon).", "r²SCAN+rVV10 relaxation of a capacitor in VASP, with steps from PET-MAD, 17 runs (86 to 114 atoms): 1,007 to 4,629 s each on 32 vCPUs (AMD EPYC, Intel Xeon).", "r²SCAN+rVV10 single point of a capacitor in VASP, with Bader charges by critic2, 3 runs (110 to 114 atoms): 701 to 1,612 s each on 32 vCPUs (AMD EPYC, Intel Xeon).", "PBEsol, LDA, RPBE single points of a capacitor in VASP, 3 runs (110 to 114 atoms): 815 to 1,719 s each on 32 vCPUs (AMD EPYC, Intel Xeon).", "PBEsol single point of a capacitor in VASP, 3 runs (110 to 114 atoms): 954 to 1,918 s each on 32 vCPUs (AMD EPYC).", "r²SCAN+rVV10 single point of a capacitor with spin in VASP, 3 runs (110 to 114 atoms): 1,820 to 3,254 s each on 32 vCPUs (AMD EPYC, Intel Xeon).", "TASK single point of a capacitor in VASP, 3 runs (110 to 114 atoms): 727 to 1,369 s each on 32 vCPUs (AMD EPYC, Intel Xeon).", "r²SCAN+rVV10 band edges and Berry phase of a crystal that repeats the film's middle in VASP, 2 runs (12 atoms): 73 s each on 32 vCPUs (AMD EPYC, Intel Xeon).", "fit of a crystal to the film's middle: 3 s on 32 vCPUs (AMD EPYC)."]}